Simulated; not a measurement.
{"formula": "NiSO4", "space_group": "P2_1/m", "property": "Bader charges", "method": {"name": "r²SCAN+U+rVV10 (U = 2.4 eV on Ni), with Bader's analysis of the density", "program": "our DFT code", "known_error": "In our tests on over 100 crystals, our DFT code's and VASP's mean charges of an element differed by 0.01 e in the median, and by about 0.3 e at most, in perchlorates, where our DFT code's match a calculation with all the electrons."}, "notes": ["A Bader charge is not an oxidation state: in a salt it's usually smaller, and in an alloy it also counts how the atoms share the space.", "Our own script averages the atoms' charges, and gives any maximum of the density on a bond between two like atoms of a non-metal or metalloid to those atoms.", "The remaining notes are on the crystal's structure and ground state.", "In our tests on oxides of divalent Mn or Ni, the gap in r²SCAN with a U was mostly too narrow, by up to 1.8 eV.", "r²SCAN+U+rVV10 can choose the wrong magnetic order, or give one to a crystal that really has none."], "structure": {"cell": {"a": 4.548, "b": 6.551, "c": 4.669, "beta": 99.59}, "sites": [["Ni", "2a", 0, 0, 0], ["S", "2e", 0.3856, 0.25, 0.8233], ["O", "2e", 0.2809, 0.25, 0.1184], ["O", "2e", 0.718, 0.25, 0.857], ["O", "4f", 0.2638, 0.0602, 0.6845]], "relaxed_in": "r²SCAN+U+rVV10 (U = 2.4 eV on Ni)", "starting_structure": "a calculated one from the Open Quantum Materials Database"}, "values": {"mean_charges_e": {"Ni": 1.41, "S": 4.02, "O": -1.36}, "mean_basin_volumes_Å3": {"Ni": 9.7, "S": 3.5, "O": 13.8}}, "ground_state": {"method": "r²SCAN+U+rVV10", "program": "our DFT code", "energy_above_hull_meV_per_atom": 122, "magnetic_order": "antiferromagnetic"}, "notes_on_the_results": {"notes": ["The remaining notes are on the crystal's structure and ground state.", "The crystal lies 122 meV per atom above another structure of this formula, a measured one (COD 2310561) in space group Cmcm."]}, "run_times": {"this_property": ["Our DFT code, r²SCAN+U+rVV10 single point with Bader charges (12 atoms, 288 k-points, spin-polarised): 44 s on 16 vCPUs (AMD EPYC)."]}}